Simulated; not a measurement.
{"formula": "Ba2MgC6O6N6", "space_group": "R-3", "property": "point defect", "of": {"defect": "N on O's site"}, "method": {"name": "HSE06 supercell at one k-point, with the atoms held where r²SCAN left them after a search in PBEsol, and corrected for its size", "program": "VASP 6.6.1, with our DFT code for the band gap and the permittivities, and pydefect 0.10.1 for the correction"}, "notes": ["Charges from +3 to −1 were calculated, in a supercell of 84 atoms whose images lie 9.9 Å apart. There, at one mean-value k-point, away from Γ, VASP relaxed 17 defect structures with PBEsol, and then, with r²SCAN, the best at each charge that the defect held. A relaxation stops, often at its first step in the second functional, once it is predicted to gain under 4 meV more in the first or 8 meV in the second, and that gain is counted. One that runs out of steps may have up to 50 meV left. The size correction (after Kumagai and Oba) uses a static permittivity of 6.9 to 8.7 by axis.", "Only the nearest neighbours are listed, so longer bonds may be left out.", "The remaining notes are on the crystal's structure and ground state.", "The gap in r²SCAN is typically 20 to 30% too narrow, by our tests."], "caution": "Some of these results are doubtful; see the notes after them.", "values": {"host_band_gap_eV": 5.69, "stable_charges": [2, 1, 0, -1], "transition_levels": [{"charges": "+2/+1", "above_valence_band_eV": 0.76, "below_conduction_band_eV": 4.94}, {"charges": "+1/0", "above_valence_band_eV": 1.71, "below_conduction_band_eV": 3.99}, {"charges": "0/-1", "above_valence_band_eV": 2.8, "below_conduction_band_eV": 2.9}]}, "structure": {"cell": {"a": 6.986, "c": 16.975}, "sites": [["Ba", "6c", 0, 0, 0.216], ["Mg", "3a", 0, 0, 0], ["C", "18f", 0.0583, 0.2121, 0.5896], ["O", "18f", 0.0265, 0.7772, 0.0778], ["N", "18f", 0.0595, 0.219, 0.4101]], "relaxed_in": "r²SCAN", "starting_structure": "a measured one from the Crystallography Open Database"}, "ground_state": {"method": "r²SCAN", "program": "our DFT code", "energy_above_hull_meV_per_atom": 2, "magnetic_order": "none"}, "notes_on_the_results": {"notes": ["VASP then ran HSE06 on five of the defect's structures and on the perfect cell, with the atoms held. Those are the states that were stable in r²SCAN or might become so, and the hybrid hasn't tested any other charge. The valence-band top is the perfect cell's highest level, moved by r²SCAN's step from its k-point to the true top, and the gap of 5.7 eV is HSE06's by our DFT code.", "As the Fermi level rises through the gap, the defect's charge goes from +2 to +1, then 0, then −1. (+2/+1) lies 0.76 eV above the valence-band top and 4.94 eV below the conduction-band bottom. (+1/0) lies 1.71 eV above the valence-band top and 3.99 eV below the conduction-band bottom. (0/−1) lies 2.80 eV above the valence-band top and 2.90 eV below the conduction-band bottom.", "Counting from the valence-band top, the study from r²SCAN's energies, in the same gap, has (+2/+1) at 0.83 eV; (+1/0) at 1.45 eV; (0/−1) at 2.82 eV.", "At a charge of −1, it has 1 C at 1.29 Å and 1 Mg at 2.07 Å, where O had 1 C at 1.29 Å and 1 Mg at 2.12 Å. At a charge of 0, with one unpaired electron and 82% of the atoms' spin on one N, it has 1 C at 1.32 Å, where O had 1 C at 1.29 Å. At a charge of +1, it has 1 C at 1.35 Å and 1 N at 1.42 Å, where O had 1 C at 1.29 Å, and lies 1.4 Å off the site, and one N atom has moved 0.9 Å towards the defect's site. At a charge of +2, with one unpaired electron and 45% of the atoms' spin on one N, it has 1 N at 1.36 Å and 1 C at 1.39 Å, where O had 1 C at 1.29 Å, and lies 1.3 Å off the site, and one N atom has moved 0.9 Å towards the defect's site.", "HSE06 often makes so wide a gap too narrow, by a few tenths of an eV or, in the widest, by over 2 eV, so levels may lie further from one edge or both than is given, and one just inside the true gap may be missed."], "on_the_method": {"known_error": "This sort of defect wasn't checked systematically, but donors' levels deeper than 0.1 eV were 0.3 eV from measured ones on average, and anion vacancies' 0.5 eV."}}, "run_times": {"this_property": ["Our DFT code, r²SCAN single point (21 atoms, 50 k-points): 9 s on 4 vCPUs (AMD EPYC).", "Our DFT code, HSE06 single point with band energies (21 atoms, 3×3×3 k-mesh, bands at 2 k-points): 35 s on 16 vCPUs (AMD EPYC).", "Our DFT code, r²SCAN single point with band energies (21 atoms, 98 k-points, bands at 4 k-points): 12 s on 4 vCPUs (AMD EPYC).", "Our DFT code, r²SCAN DFPT Γ-point phonons, permittivity and Born charges with their ground state (21 atoms, 50 k-points, further k-points of its own for the field's response): 28 s on 16 vCPUs (AMD EPYC).", "pydefect, finite-size charge corrections, 22 runs: 2 to 3 s each on 4 vCPUs, summing to 50 s.", "Its runs, timed or not, include those on the perfect crystal, and the semilocal search for the defect's structures."]}}